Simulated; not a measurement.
{"formula": "TeO2", "space_group": "Pmc2_1", "property": "spin–orbit splittings at the band edges", "method": {"name": "r²SCAN with spin–orbit coupling", "program": "dft", "known_error": "In our tests on 11 semiconductors with no atom heavier than tellurium, r²SCAN's split-off energies were typically 5% under the measured ones (in Carrier and Wei, arXiv:cond-mat/0403409), while its gaps are usually too narrow, and its spin splittings have had only one test against measurement (Sakano et al., arXiv:1205.3005)."}, "notes": ["The bands, and so the gap, were made self-consistent with spin–orbit coupling, with no atom moved.", "Coordinates of k are in the reciprocal axes of the conventional cell.", "The remaining notes are on the crystal's structure and ground state.", "The gap in r²SCAN+rVV10 is typically 20 to 30% too narrow, by our tests."], "values": {"r²SCAN_gap_without_the_coupling_eV": 3.52, "r²SCAN_gap_with_the_coupling_eV": 3.47, "valence_top_at": "near k = (0.5, 0.17, 0)", "conduction_bottom_at": "zone-boundary point k = (0.5, 0, 0)", "valence_spin_splitting_meV": 13, "conduction_spin_splitting_meV": 0, "conduction_spin_splitting_coefficient_α_eV_Å": 0.11}, "measured": ["Measured on TeO2 (P41212): band gap 3.58 eV (powder, 295 K, diffuse reflectance).", "Measured on TeO2 (α, P41212): optical gap 3.75 eV.", "Measured on TeO2 (amorphous): optical gap 3.79 eV (bulk glass)."], "structure": {"cell": {"a": 5.342, "b": 4.349, "c": 7.773}, "sites": [["Te", "2a", 0, 0.1172, 0], ["Te", "2b", 0.5, 0.2818, 0.3622], ["O", "2a", 0, 0.2174, 0.2323], ["O", "2b", 0.5, 0.3068, 0.921], ["O", "4c", 0.2494, 0.2017, 0.5375]], "relaxed_in": "r²SCAN+rVV10", "starting_structure": "a calculated one from the Alexandria database"}, "ground_state": {"method": "r²SCAN+rVV10", "program": "dft", "energy_above_hull_meV_per_atom": 41, "magnetic_order": "none"}, "notes_on_the_results": {"notes": ["Without the coupling, neither edge is a threefold level that lies clear of the other bands, so no split-off energy is given.", "Spins at the valence edge: the band's two branches lie 13 meV apart, with their spins along [1 0 0]. The edge is a valley away from the k-points at which time reversal makes them meet, so it has no linear coefficient. Of such points the band comes nearest to the edge at the zone-boundary point k = (0.5, 0, 0), 19 meV lower, near which its branches part by 2αk, with α of 0.09 eV Å along [1 0 0] and next to nothing across it.", "Spins at the conduction edge: the band's two branches lie within 1 meV of each other. Near the zone-boundary point k = (0.5, 0, 0) they part by 2αk, with a linear coefficient α of 0.11 eV Å along [1 0 0], 0.07 along [0 1 0], and next to nothing at right angles to both. The spins turn the opposite way to k as k goes round the point, in Dresselhaus's pattern. Their component along any one axis makes up at most 73% of their squared length, with each direction of k weighted by its splitting squared. By the same measure, Rashba's pattern makes up 6%.", "The remaining notes are on the crystal's structure and ground state.", "The crystal lies 41 meV per atom above another structure of this formula, a measured one (COD 1530871) in space group P4_32_12, whose strongest bonds, judged by their lengths, form a three-dimensional network."]}, "run_times": {"this_property": ["r²SCAN single point, 2 runs (12 atoms): 7 s (48 k-points) and 18 s (224 k-points) on 4 vCPUs (AMD EPYC).", "r²SCAN single point with band energies, 2 runs (12 atoms, 48 k-points): 12 s (bands at 31 k-points) and 18 s (bands at 88 k-points) on 4 vCPUs (AMD EPYC).", "r²SCAN+SOC single point with band energies (12 atoms, 48 k-points, with a search for the band edges over many further k-points): 33 s on 16 vCPUs (AMD EPYC).", "Together these used 12 vCPU-minutes."]}}